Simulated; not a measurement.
{"formula": "Sr2AuSi", "space_group": "P2_1/m", "property": "optical response and colour of a metal", "method": {"name": "r²SCAN", "program": "dft", "known_error": "In our tests on 21 metals, its reflectance near 633 nm missed the measured one by 4 percentage points in the median, but by 19 to 28 in copper, TiN and AuAl₂, and in an earlier test by 38 in VN."}, "notes": ["The spectrum is that of independent particles, without local fields or spin–orbit coupling. The free electrons' damping isn't calculated, but taken as 0.1 eV. The transitions between bands are smeared by 0.1 eV, and their lifetimes, which would smooth peaks and dips, are left out.", "A reflectance is a flat surface's at normal incidence, and the colour is that of its mirror reflection in daylight. They and ε are means over polarisations. The film is free-standing and has that mean ε, and the sunlight is AM1.5G. The sphere is far smaller than the wavelength, and a value for a range is a mean over photon energy. The dip is the lowest clear local minimum from 390 to 750 nm, and its place is only rough.", "r²SCAN puts the filled d bands of Au too high, so any transitions from them begin too low, in a true metal by some tenths of an eV.", "The lowest plasmon is taken as the first energy at which ε₁ rises through zero with an ε₂ under 2, or under 5 if that zero is sharp. The strongest peak of energy loss can lie far higher. Over 8 eV ε₁ often grazes zero, so the plasmon can be many eV wide, and another zero could have counted. Its energy hasn't been tested against measurement."], "structure": {"cell": {"a": 6.047, "b": 4.542, "c": 8.867, "beta": 106.66}, "sites": [["Sr", "2e", 0.2121, 0.25, 0.4226], ["Sr", "2e", 0.7169, 0.25, 0.9332], ["Au", "2e", 0.1766, 0.25, 0.7753], ["Si", "2e", 0.6617, 0.25, 0.2822]], "relaxed_in": "r²SCAN", "starting_structure": "a calculated one from the Alexandria database"}, "values": {"unscreened_plasma_energy_of_free_electrons_eV": 2.62, "least_unscreened_plasma_energy_over_polarisations_eV": 1.76, "polarisation_of_plasmon_and_onset": "in the direction in which the crystal conducts best", "lowest_plasmon_eV": 11.03, "interband_onset_eV": null, "reflectance_percent": {"450 nm": 34, "550 nm": 41, "633 nm": 52, "650 nm": 54}, "permittivity_at_633_nm": {"ε1": -2.8, "ε2": 11}, "dip_in_reflectance": {"wavelength_nm": 460, "reflectance_percent": 33}, "interband_ε2": {"0.5 eV": 10, "0.75 eV": 13, "1 eV": 13, "1.25 eV": 16, "1.5 eV": 23, "2 eV": 10, "3 eV": 8.2, "5 eV": 4.6}, "plasmonic_quality_−ε1/ε2_at_633_nm": 0.25, "colour_CIELAB": {"L*": 71, "a*": 5, "b*": 10, "C*": 11}, "sunlight_absorbed_by_an_opaque_piece_percent": 55, "daylight_through_a_10_nm_film_percent": 43, "width_of_hyperbolic_range_eV": 0.0, "absorption_of_a_small_sphere_in_water_um2_per_um3": {"400 to 700 nm": 24, "700 to 1350 nm": 5.5}, "mean_interband_ε2_from_800_to_2500_nm": 15}, "ground_state": {"method": "r²SCAN", "program": "dft", "energy_above_hull_meV_per_atom": 65, "magnetic_order": "none"}, "notes_on_the_results": {"notes": ["The free electrons' plasma energy is 2.62 eV (3.5 along b, 2.3 nearly perpendicular to the bc plane and 1.8 at 6° from c). The plasmon is given for light polarised in the direction in which the crystal conducts best. That polarisation's ε₁ first rises through zero at 1.02 eV, but with an ε₂ of 17 that is too damped to count as a plasmon. The lowest zero that is sharp, or has little loss, is the plasmon at 11.03 eV.", "Up to 8 eV, the mean ε₂ of the transitions between bands has local peaks of 23 at 1.5 eV and 6.6 at 5.5 eV. For light polarised in the direction in which the crystal conducts best, the ε₂ of the transitions between bands is already over 1 at 0.3 eV, the lowest energy that is looked at, so no onset is given. A clear window, in which it stays under 1 just above the plasmon, is looked for only where the plasmon lies under 5 eV.", "At 633 nm, by axis, ε is −6.5 + 11i along b, −4.1 + 8.7i at 42° from c and 2.3 + 14i at 25° from a. Depending on the polarisation, the reflectance runs from 44 to 59%, a contrast of 15 points.", "Between 0.5 and 5 eV, a small sphere of it in water absorbs with its most prominent peak at 4.36 eV, where its cross-section for each volume is 70 μm² per μm³ and ε is −1.5 + 4.0i for the polarisation that absorbs most. The sphere's plasmon needs ε₁ near −3.5 and a small ε₂.", "From 1.55 eV to 4.77 eV, ε₁ is negative for one polarisation and positive for another, and that is the widest of several such stretches. But to count as hyperbolic it has to be larger in size than ε₂ in both, and no such range is 0.05 eV wide. Within that stretch it comes nearest at 3.80 eV, where ε is −2.8 + 6.5i along b and 2.8 + 3.7i at 39° from c."]}, "run_times": {"this_property": ["r²SCAN single point with independent-particle optics (8 atoms, 240 k-points, 120-point k-mesh for the optics, 128 bands, k·p interpolation between the k-points): 76 s on 4 vCPUs (AMD EPYC)."]}}